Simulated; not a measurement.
{"formula": "RbFeRu2O8", "space_group": "C2/m", "property": "magnetic ground state among collinear orders", "method": {"name": "r²SCAN+U (U = 2.5 eV on Fe)", "program": "dft", "known_error": "On oxides and halides with a U in our tests, it told rightly whether a magnet has a net moment or is an antiferromagnet in 158 of 184, missed measured ordered moments by 0.3 μB on average, and gave an order to 10 of 11 that really have none. Its competing phases and elements may have used any of our builds. Put on one zero, their energies agreed within 0.13 meV per atom in nine of ten, but about one magnetic run in fifty ended in another state."}, "notes": ["The moments are spins alone, and a site's is that within a sphere whose radius is about 0.4 of its atom's shortest bond. That holds only a third to three quarters of a 4d or 5d ion's spin.", "A label such as O1 counts that element's sites, in the structure's order."], "caution": "Some of these results are doubtful; see the notes after them.", "values": {"magnetic_order": "antiferromagnetic", "kind_of_order_is_decided_in_this_method": false, "net_moment_μB_per_formula_unit": 0.0, "site_moments_μB": {"Fe": [3.8, -3.8], "Ru": [0.69, -0.69], "O1": [0.13, -0.13], "O2": [0.17, -0.17], "O3": [0.07, -0.07]}, "list_of_orders": [{"order": "the ground state's order (spins opposed in all of the Fe–Ru pairs at 3.46 Å, all at 3.49 Å and all of the Ru–Ru pairs at 4.96 Å)", "energy_meV_per_magnetic_atom": -240}, {"order": "Fe opposed to Ru (spins opposed in all of the Fe–Ru pairs at 3.46 Å, all at 3.49 Å and none of the Ru–Ru pairs at 4.96 Å)", "energy_meV_per_magnetic_atom": -240}, {"order": "spins opposed in all of the Fe–Ru pairs at 3.46 Å, half at 3.49 Å and all of the Ru–Ru pairs at 4.96 Å", "energy_meV_per_magnetic_atom": -180}, {"order": "parallel spins", "energy_meV_per_magnetic_atom": 0}]}, "structure": {"cell": {"a": 8.431, "b": 5.732, "c": 8.147, "beta": 97.92}, "sites": [["Rb", "2a", 0, 0, 0], ["Fe", "2c", 0, 0, 0.5], ["Ru", "4i", 0.3892, 0, 0.7016], ["O", "4i", 0.2344, 0, 0.5299], ["O", "4i", 0.3201, 0, 0.891], ["O", "8j", -0.0038, 0.244, 0.3201]], "relaxed_in": "r²SCAN+U (U = 2.5 eV on Fe)", "starting_structure": "a calculated one from the Alexandria database"}, "ground_state": {"method": "r²SCAN+U", "program": "dft", "energy_above_hull_meV_per_atom": 91}, "notes_on_the_results": {"notes": ["By their coarse meshes of k-points, the list's energies can be several meV off.", "The magnetic order is undecided, since the lowest states are too close to rank with confidence. One of them has a net moment of 1.0 μB per formula unit, and the values are for another. Spins are opposed in all of the Fe–Ru pairs at 3.46 Å and in all at 3.49 Å. The spins form alternating (001) layers, 1.6 to 4.8 Å apart.", "This is the lowest state found from 21 collinear starts. The list's distances and energies, per Fe or Ru atom, are from rougher runs with fewer k-points, on one structure close to the final one. With the two compared states relaxed and with the full k-points, this state lies 222 meV per Fe or Ru atom below parallel spins. The gap depends on the order: in r²SCAN+U and on the same k-points, another state, with a net moment of 1.0 μB per formula unit, has a gap that is 0.06 eV narrower. The list leaves out further states, from −170 up. In the list, the state at 0 is a metal.", "The crystal has moments on Ru, which has no U, and in our tests on such compounds the gap in r²SCAN+U was typically a third of HSE06's.", "The ground state leaves out spin–orbit coupling, which is strong on Ru, and can change or remove the moments, and with them the order and any gap."]}}